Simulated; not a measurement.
{"formula": "CsK3I4", "space_group": "P2/c", "property": "orbital make-up of the electronic states", "method": {"name": "r²SCAN+rVV10, with Löwdin's projections of the states", "program": "our DFT code", "known_error": "In our tests on 61 crystals, our DFT code and VASP agreed within 0.05 eV on a centre and 1 point on a share nine times in ten, but another choice of orbitals often changes a share by 10 to 60% of itself, and typically moves a centre by 0.1 eV, or by 0.3 for an early metal's d and 0.7 for a metal's p."}, "notes": ["Our DFT code projects the states on free atoms' orbitals, made orthogonal by Löwdin's method, and our own script averages over energy, so counts and shares are approximate.", "A shell's centre is the mean energy of the middle 80% of its filled states, over all its element's atoms, and its marks are the means around their 10% and 90% points. Its count includes its share of the bonds, so a formally empty shell has one too.", "Energies are from the valence-band top, and states are counted down to −17 eV. A shell may have gaps between its marks, so its centre is a mean and needn't be a level. Weight in a distant band can pull a mark far out, and the centre too.", "The shares of the highest filled and the lowest empty state are means over any states that are degenerate with them. Those within 0.3 eV can differ, since a flatter band nearby can outweigh that state.", "The empty d shell of Cs isn't projected on, so the other atoms' shares take in part of that weight.", "These states are calculated without spin–orbit coupling, which would split Cs 5p and I 5p.", "The remaining notes are on the crystal's structure and ground state.", "The gap of a halide in r²SCAN+rVV10 is typically 25 to 35% too narrow, by our tests.", "With spin–orbit coupling a gap in r²SCAN+rVV10 is usually too narrow, so it needn't be nearer the real one than the gap without."], "caution": "Some of these results are doubtful; see the notes after them.", "values": {"filled_shells": {"Cs 5p": {"electrons_per_atom": 6.0, "centre_eV": -6.83, "lower_mark_eV": -6.9, "upper_mark_eV": -6.8}, "K 3p": {"electrons_per_atom": 6.0, "centre_eV": -12.31, "lower_mark_eV": -12.4, "upper_mark_eV": -12.2}, "I 5p": {"electrons_per_atom": 5.7, "centre_eV": -0.51, "lower_mark_eV": -1.0, "upper_mark_eV": -0.2}}, "shares_within_0.3_eV_of_the_valence_band_top_percent": {"I 5p": 98, "the rest": 2}, "shares_within_0.3_eV_of_the_conduction_band_bottom_percent": {"I 5p": 2, "the rest": 98}, "shares_of_the_highest_filled_state_percent": {"I 5p": 99, "the rest": 1}, "shares_of_the_lowest_empty_state_percent": {"the rest": 100}}, "structure": {"cell": {"a": 8.817, "b": 10.18, "c": 8.781, "beta": 109.52}, "sites": [["Cs", "2e", 0, 0.1241, 0.25], ["K", "2e", 0, 0.6214, 0.25], ["K", "2f", 0.5, 0.3788, 0.25], ["K", "2f", 0.5, 0.873, 0.25], ["I", "4g", 0.2555, 0.3838, 0.5104], ["I", "4g", 0.2705, 0.1368, 0.9991]], "relaxed_in": "r²SCAN+rVV10", "starting_structure": "a calculated one from the Alexandria database"}, "ground_state": {"method": "r²SCAN+rVV10", "program": "our DFT code", "energy_above_hull_meV_per_atom": 21, "magnetic_order": "none"}, "notes_on_the_results": {"notes": ["The highest energy at which Cs 5p holds most of the states is −6.73 eV, and the next band begins 5.45 eV above that. The highest energy at which K 3p holds most of the states is −12.13 eV, and the next band begins 1.35 eV above that.", "The rest of the states lies in shells that aren't named, such as most elements' outer s, or in no orbital, as between the atoms. At the conduction-band bottom it is so large that the named shells are a poor description. Most metals' empty p shells aren't projected on, so their neighbours' counts and shares take in part of that weight."]}, "run_times": {"this_property": ["Our DFT code, r²SCAN+rVV10 single point with density of states (16 atoms, 3×3×3 k-mesh, 294-point k-mesh for the density of states): 67 s on 16 vCPUs (Intel Xeon)."]}}